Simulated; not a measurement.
{"material": "amorphous Sr₀.₆Zn₀.₄O₁ on monolayer MoSe₂", "family": "amorphous insulators on monolayer channels", "design": {"channel": "MoSe2", "host": "Sr", "guest": "Zn", "share": 0.4, "nitrogen": 0}, "what": "one cell of amorphous Sr₀.₆Zn₀.₄O₁", "formula": "Sr34Zn23O57", "method": "Quenched from the melt with the learned potential PET-MAD, which also gave the vibrations, and relaxed with its cell in r²SCAN (our DFT code). The gap with vibrations is from one snapshot, so its difference from the gap at rest is noisy. A gap is at Γ. It passes over one filled level for every 20 anions, and up to as many empty ones that are spread over fewer than ten atoms. The optical permittivity is from r²SCAN in VASP.", "check_against_measurements": {"summary": "This method failed its check, against 20 barriers for holes by photoemission on MoS₂ and WS₂ of one or more layers. A change of insulator was 1.31 eV off (root mean square), where 0.5 was allowed and predicting no change gives 1.28. The values were 1.0 eV off, and the worst, one each of TiO₂ and ZnO, 2.5 eV. Three changes of channel on silica were 0.95 eV off, against 0.57. Six conduction edges by internal photoemission were from 0.4 eV too low to 1.4 eV too high. These figures are from before hydrogen was tethered to the anions in the melt. The channel's gap, which the barrier for electrons subtracts, is unchecked, as are the density, the permittivity and the bonds.", "properties": {}}, "caveats": ["By our own rule, a cell is partly crystallised if its cations' strongest Bragg peak is over half a perfect crystal's. Glassy ones have 0.15 to 0.4 of it, and some lie between.", "The hybrid's gaps of these glasses can miss those of real films by about 2 eV either way. Silica's is 9.9 eV against a measured 8.9 (Afanas'ev and Stesmans, 2000)."], "quench_ps": 14.7, "partly_crystallised": false, "density_g_cm3": 4.732, "optical_permittivity_zz": 3.488, "gap_ev": {"r2scan": 2.414, "hse06": 3.472, "dielectric_dependent_pbe0": 4.524, "dielectric_dependent_pbe0_with_vibrations": 4.375}, "cations": {"Sr": {"anions_around": 5.559, "median_bond_angstrom": 2.537}, "Zn": {"anions_around": 3.696, "median_bond_angstrom": 1.961}}, "largest_force_left_ev_angstrom": 0.035, "structure_from_learned_potential": {"lattice_angstrom": [[12.375, 0.0, 0.0], [0.0, 12.375, 0.0], [0.0, 0.0, 12.375]], "sites_fractional": [["O", 0.2616, 0.037, 0.1333], ["O", 0.374, 0.8063, 0.1456], ["Zn", 0.3172, 0.0954, 0.7313], ["Sr", 0.2217, 0.7819, 0.3553], ["Sr", 0.1685, 0.8675, 0.6239], ["O", 0.9872, 0.4408, 0.1573], ["O", 0.2419, 0.2841, 0.9202], ["Sr", 0.6312, 0.227, 0.0748], ["Sr", 0.5044, 0.7636, 0.2951], ["O", 0.089, 0.7198, 0.2169], ["Sr", 0.8086, 0.2388, 0.5785], ["O", 0.4236, 0.9746, 0.68], ["Zn", 0.7787, 0.4886, 0.883], ["Sr", 0.6211, 0.0601, 0.3469], ["Sr", 0.6273, 0.7276, 0.8404], ["Sr", 0.0344, 0.4115, 0.5466], ["Zn", 0.7241, 0.9712, 0.9096], ["O", 0.3352, 0.6196, 0.3492], ["Sr", 0.5247, 0.3755, 0.7304], ["O", 0.1699, 0.0449, 0.7359], ["O", 0.8019, 0.248, 0.1779], ["O", 0.3735, 0.4867, 0.8273], ["Sr", 0.4524, 0.9741, 0.059], ["Sr", 0.5681, 0.8389, 0.5926], ["O", 0.2283, 0.9393, 0.454], ["O", 0.7458, 0.1116, 0.9531], ["Zn", 0.5681, 0.2566, 0.5218], ["Sr", 0.8983, 0.0949, 0.1087], ["O", 0.6338, 0.2201, 0.6588], ["Sr", 0.5892, 0.417, 0.3409], ["O", 0.0221, 0.0392, 0.5179], ["O", 0.6816, 0.8507, 0.2751], ["Zn", 0.3848, 0.2432, 0.9062], ["O", 0.539, 0.0901, 0.1732], ["Zn", 0.3689, 0.4026, 0.1383], ["Zn", 0.1643, 0.0827, 0.2327], ["Sr", 0.9902, 0.9764, 0.8346], ["O", 0.2718, 0.483, 0.567], ["O", 0.0905, 0.5226, 0.7178], ["O", 0.9933, 0.8277, 0.7085], ["O", 0.9204, 0.4139, 0.8939], ["O", 0.8102, 0.0271, 0.4136], ["Zn", 0.9408, 0.1139, 0.399], ["Sr", 0.9472, 0.5805, 0.021], ["Zn", 0.8387, 0.3935, 0.1396], ["O", 0.8917, 0.9105, 0.1672], ["Zn", 0.4389, 0.6903, 0.0657], ["O", 0.9186, 0.1222, 0.7109], ["O", 0.3787, 0.0763, 0.894], ["Zn", 0.8589, 0.768, 0.7685], ["Zn", 0.1497, 0.0705, 0.4455], ["Sr", 0.0967, 0.6997, 0.8357], ["Zn", 0.822, 0.9195, 0.3066], ["O", 0.3679, 0.5441, 0.0754], ["Zn", 0.9413, 0.4976, 0.7545], ["O", 0.6192, 0.6539, 0.4384], ["Zn", 0.7293, 0.7338, 0.3756], ["O", 0.2643, 0.7159, 0.7345], ["Zn", 0.1955, 0.6082, 0.6377], ["Sr", 0.933, 0.5675, 0.316], ["Sr", 0.8634, 0.2306, 0.8551], ["O", 0.1604, 0.8773, 0.9189], ["Sr", 0.1915, 0.0929, 0.9475], ["O", 0.8579, 0.436, 0.6356], ["O", 0.0088, 0.161, 0.967], ["O", 0.3769, 0.2349, 0.6972], ["O", 0.5238, 0.4137, 0.5315], ["O", 0.5132, 0.6757, 0.6774], ["O", 0.8233, 0.8563, 0.9005], ["O", 0.5295, 0.2835, 0.9112], ["Zn", 0.9499, 0.7796, 0.2205], ["O", 0.8462, 0.6688, 0.1605], ["Sr", 0.5508, 0.1019, 0.791], ["Sr", 0.1897, 0.8485, 0.0983], ["Sr", 0.4396, 0.5842, 0.5195], ["Sr", 0.0816, 0.3075, 0.2879], ["O", 0.5085, 0.9096, 0.4269], ["O", 0.5937, 0.661, 0.1145], ["Sr", 0.3859, 0.192, 0.2399], ["Sr", 0.226, 0.3702, 0.7452], ["O", 0.2332, 0.3515, 0.1719], ["Sr", 0.1939, 0.5525, 0.1885], ["O", 0.9321, 0.2755, 0.4196], ["Sr", 0.3568, 0.8685, 0.8335], ["O", 0.6862, 0.2596, 0.4133], ["O", 0.5803, 0.9176, 0.9042], ["O", 0.1418, 0.5649, 0.9847], ["Sr", 0.3153, 0.2967, 0.5111], ["Zn", 0.8069, 0.2935, 0.3269], ["O", 0.1383, 0.2616, 0.6001], ["Sr", 0.0853, 0.3492, 0.0052], ["O", 0.5047, 0.3529, 0.1713], ["O", 0.7653, 0.4688, 0.2763], ["Zn", 0.3992, 0.6335, 0.7755], ["O", 0.4459, 0.7069, 0.911], ["O", 0.1009, 0.4825, 0.3715], ["Zn", 0.0625, 0.1359, 0.6494], ["O", 0.2274, 0.1703, 0.3607], ["Sr", 0.7094, 0.5749, 0.6212], ["Zn", 0.2829, 0.5312, 0.9419], ["Zn", 0.7144, 0.5738, 0.1635], ["O", 0.4653, 0.1927, 0.4212], ["Sr", 0.8887, 0.8905, 0.5501], ["Sr", 0.7341, 0.8117, 0.0922], ["Sr", 0.5429, 0.483, 0.9835], ["O", 0.7416, 0.4697, 0.0392], ["O", 0.6492, 0.5202, 0.8119], ["O", 0.1623, 0.6947, 0.5113], ["Zn", 0.2165, 0.5592, 0.4353], ["O", 0.88, 0.6266, 0.836], ["O", 0.7447, 0.7761, 0.6597], ["O", 0.0223, 0.1124, 0.2611], ["O", 0.8792, 0.7706, 0.3801], ["Sr", 0.3884, 0.0304, 0.497]]}, "structure_after_r2scan": {"lattice_angstrom": [[12.472, -0.052, -0.352], [-0.052, 11.972, -0.025], [-0.352, -0.025, 12.688]], "sites_fractional": [["O", 0.2637, 0.0316, 0.1454], ["O", 0.4074, 0.813, 0.1323], ["Zn", 0.3215, 0.0961, 0.7384], ["Sr", 0.1628, 0.8081, 0.3671], ["Sr", 0.1596, 0.8778, 0.6226], ["O", 0.9951, 0.4432, 0.1471], ["O", 0.2473, 0.2918, 0.9189], ["Sr", 0.6407, 0.2368, 0.0833], ["Sr", 0.4759, 0.7811, 0.3132], ["O", 0.0778, 0.7312, 0.1954], ["Sr", 0.8116, 0.2319, 0.575], ["O", 0.4292, 0.975, 0.6962], ["Zn", 0.7813, 0.4771, 0.8806], ["Sr", 0.6235, 0.0611, 0.3545], ["Sr", 0.6287, 0.7194, 0.8501], ["Sr", 0.032, 0.4078, 0.5366], ["Zn", 0.746, 0.9693, 0.9204], ["O", 0.302, 0.6577, 0.3488], ["Sr", 0.5224, 0.3722, 0.7245], ["O", 0.1736, 0.0481, 0.7461], ["O", 0.8143, 0.2427, 0.1878], ["O", 0.3693, 0.4813, 0.8243], ["Sr", 0.468, 0.9824, 0.0556], ["Sr", 0.5634, 0.8479, 0.6163], ["O", 0.235, 0.9579, 0.4639], ["O", 0.7425, 0.1199, 0.9539], ["Zn", 0.5739, 0.2599, 0.5207], ["Sr", 0.9068, 0.0946, 0.111], ["O", 0.6364, 0.214, 0.6579], ["Sr", 0.5954, 0.4317, 0.3434], ["O", 0.03, 0.0226, 0.5199], ["O", 0.6619, 0.84, 0.2825], ["Zn", 0.3881, 0.2478, 0.9118], ["O", 0.5469, 0.0973, 0.1801], ["Zn", 0.3701, 0.4083, 0.1374], ["Zn", 0.1758, 0.0745, 0.2514], ["Sr", 0.0021, 0.9746, 0.84], ["O", 0.2614, 0.49, 0.5574], ["O", 0.0907, 0.5121, 0.7131], ["O", 0.9941, 0.8256, 0.7127], ["O", 0.9238, 0.4083, 0.8884], ["O", 0.8115, 0.0223, 0.4161], ["Zn", 0.9478, 0.0992, 0.3984], ["Sr", 0.9501, 0.5862, 0.0145], ["Zn", 0.8501, 0.3892, 0.1402], ["O", 0.8595, 0.919, 0.1761], ["Zn", 0.4535, 0.69, 0.0538], ["O", 0.9234, 0.118, 0.7085], ["O", 0.3828, 0.0781, 0.8989], ["Zn", 0.861, 0.7685, 0.7729], ["Zn", 0.1567, 0.1009, 0.4692], ["Sr", 0.0995, 0.6933, 0.8312], ["Zn", 0.8123, 0.8989, 0.3181], ["O", 0.3675, 0.55, 0.07], ["Zn", 0.9419, 0.49, 0.7501], ["O", 0.5973, 0.6319, 0.4274], ["Zn", 0.7064, 0.7206, 0.3814], ["O", 0.2589, 0.7179, 0.7282], ["Zn", 0.1835, 0.6097, 0.633], ["Sr", 0.9277, 0.5888, 0.3073], ["Sr", 0.8647, 0.2226, 0.8525], ["O", 0.1696, 0.8755, 0.926], ["Sr", 0.2001, 0.0919, 0.9596], ["O", 0.8586, 0.4309, 0.6279], ["O", 0.0149, 0.1536, 0.9674], ["O", 0.3753, 0.2339, 0.685], ["O", 0.5126, 0.414, 0.5304], ["O", 0.5091, 0.6681, 0.6758], ["O", 0.8474, 0.8595, 0.9055], ["O", 0.5327, 0.2799, 0.9094], ["Zn", 0.9471, 0.7986, 0.1695], ["O", 0.8432, 0.6746, 0.1427], ["Sr", 0.562, 0.103, 0.8064], ["Sr", 0.2185, 0.8337, 0.0988], ["Sr", 0.4295, 0.5914, 0.5162], ["Sr", 0.078, 0.3051, 0.2834], ["O", 0.5162, 0.9166, 0.4486], ["O", 0.6078, 0.645, 0.0673], ["Sr", 0.3903, 0.1934, 0.2423], ["Sr", 0.2266, 0.3593, 0.7359], ["O", 0.2359, 0.3547, 0.1726], ["Sr", 0.1878, 0.5536, 0.1893], ["O", 0.9368, 0.2667, 0.4194], ["Sr", 0.3482, 0.8674, 0.8368], ["O", 0.6901, 0.2704, 0.4174], ["O", 0.6019, 0.9122, 0.9287], ["O", 0.1449, 0.5639, 0.9818], ["Sr", 0.3242, 0.3064, 0.5014], ["Zn", 0.8079, 0.2937, 0.331], ["O", 0.1441, 0.2402, 0.577], ["Sr", 0.0898, 0.3512, 0.0011], ["O", 0.5069, 0.3589, 0.1728], ["O", 0.7692, 0.4711, 0.2653], ["Zn", 0.3944, 0.6307, 0.7681], ["O", 0.445, 0.7057, 0.9007], ["O", 0.0896, 0.4866, 0.3653], ["Zn", 0.0615, 0.1279, 0.6505], ["O", 0.2305, 0.1833, 0.3609], ["Sr", 0.7065, 0.5721, 0.6263], ["Zn", 0.2824, 0.5234, 0.9378], ["Zn", 0.7208, 0.564, 0.1415], ["O", 0.4705, 0.1942, 0.4185], ["Sr", 0.8798, 0.8877, 0.5589], ["Sr", 0.7018, 0.8182, 0.1031], ["Sr", 0.5391, 0.4771, 0.9715], ["O", 0.7461, 0.4456, 0.0304], ["O", 0.6516, 0.5123, 0.8083], ["O", 0.1309, 0.7005, 0.5129], ["Zn", 0.1997, 0.5755, 0.4321], ["O", 0.8838, 0.6203, 0.831], ["O", 0.7388, 0.7777, 0.6714], ["O", 0.0297, 0.0922, 0.2685], ["O", 0.8544, 0.7582, 0.3997], ["Sr", 0.3982, 0.0425, 0.5152]]}, "run_times": ["r²SCAN and HSE06 on the channel in our DFT code, 2 runs (3 to 12 atoms): 10 to 58 s each on 16 vCPUs (AMD EPYC).", "melt, quench and vibrations of the glass with PET-MAD, 6 runs (114 atoms): 1,550 to 1,658 s each on 4 vCPUs (AMD EPYC).", "r²SCAN relaxation of the glass in our DFT code, 6 runs (114 atoms): 339 to 932 s each on 16 vCPUs (AMD EPYC).", "levels of the glass in our DFT code, once with HSE06 and twice with dielectric-dependent PBE0, 6 runs (114 atoms): 404 to 827 s each on 16 vCPUs (AMD EPYC, Intel Xeon).", "melt and quench of the film with PET-MAD, 16 runs (146 atoms): 1,194 to 2,770 s each on 4 vCPUs (AMD EPYC, Intel Xeon).", "relaxation of the sheet on the film with PET-MAD and D3, 16 runs (182 atoms): 185 to 622 s each on 4 vCPUs (AMD EPYC, Intel Xeon).", "r²SCAN+rVV10 relaxation of the stack in our DFT code, 16 runs (182 atoms): 108 to 421 s each on 16 vCPUs (AMD EPYC, Intel Xeon)."]}